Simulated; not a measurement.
{"formula": "Cs4MoF7", "space_group": "C2/m", "property": "orbital make-up of the electronic states", "method": {"name": "r²SCAN+U (U = 2.7 eV on Mo), with Löwdin's projections of the states", "program": "our DFT code", "known_error": "In our tests on eleven compounds of Cr to Ni, VASP's U, which acts on other orbitals than our DFT code's, gave the d states 1 to 9 points more of the valence edge, in one made the lowest empty state another band's, and moved the d states' centre up by up to 0.4 eV and the anion's p down by up to 0.6 in the five where those were compared, while another choice of orbitals often changes a share by 10 to 60% of itself."}, "notes": ["Our DFT code projects the states on free atoms' orbitals, made orthogonal by Löwdin's method, and our own script averages over energy, so counts and shares are approximate.", "A shell's centre is the mean energy of the middle 80% of its filled states, over all its element's atoms, and its marks are the means around their 10% and 90% points. Its count includes its share of the bonds, so a formally empty shell has one too.", "What a shell has below the lowest energy that is counted, as in the 2s bands of N, O and F, is left out, so its count can be short.", "Energies are from the valence-band top, and states are counted down to −12 eV, or −17 for Cs 5p. A shell may have gaps between its marks, so its centre is a mean and needn't be a level. Weight in a distant band can pull a mark far out, and the centre too.", "The U lowers the filled states of the shell that it acts on and raises the empty ones, so these figures depend on its size.", "The shares of the highest filled and the lowest empty state are means over any states that are degenerate with them. Those within 0.3 eV can differ, since a flatter band nearby can outweigh that state.", "The rest of the states lies in shells that aren't named, such as most elements' outer s, or in no orbital, as between the atoms. Most metals' empty p shells aren't projected on, so their neighbours' counts and shares take in part of that weight.", "The empty d shell of Cs isn't projected on, so the other atoms' shares take in part of that weight.", "These states are calculated without spin–orbit coupling, which would split Cs 5p.", "The remaining notes are on the crystal's structure and ground state.", "The gap in r²SCAN+U may be too narrow, but a U on Mo or W can also open a gap in a crystal that is really a metal.", "r²SCAN+U can choose the wrong magnetic order, or give one to a crystal that really has none."], "structure": {"cell": {"a": 15.963, "b": 4.234, "c": 10.618, "beta": 121.39}, "sites": [["Cs", "4i", 0.2523, 0, 0.8193], ["Cs", "4i", 0.4638, 0, 0.6652], ["Mo", "2a", 0, 0, 0], ["F", "2b", 0, 0.5, 0], ["F", "4i", 0.0968, 0, 0.9268], ["F", "4i", 0.1143, 0, 0.2148], ["F", "4i", 0.3695, 0, 0.3563]], "relaxed_in": "r²SCAN+U (U = 2.7 eV on Mo)", "starting_structure": "a calculated one from the Alexandria database"}, "values": {"filled_shells": {"Cs 5p": {"electrons_per_atom": 5.9, "centre_eV": -6.98, "lower_mark_eV": -7.3, "upper_mark_eV": -6.1}, "Mo 4d": {"electrons_per_atom": 3.9, "centre_eV": -2.53, "lower_mark_eV": -6.1, "upper_mark_eV": 0.0}, "F 2p": {"electrons_per_atom": 5.7, "centre_eV": -3.32, "lower_mark_eV": -5.6, "upper_mark_eV": -1.6}}, "shares_within_0.3_eV_of_the_valence_band_top_percent": {"Mo 4d": 63, "F 2p": 34, "the rest": 3}, "shares_within_0.3_eV_of_the_conduction_band_bottom_percent": {"Mo 4d": 74, "F 2p": 6, "the rest": 20}, "shares_of_the_highest_filled_state_percent": {"Mo 4d": 63, "F 2p": 34, "the rest": 3}, "shares_of_the_lowest_empty_state_percent": {"Mo 4d": 78, "F 2p": 4, "the rest": 17}}, "ground_state": {"method": "r²SCAN+U", "program": "our DFT code", "energy_above_hull_meV_per_atom": 41, "magnetic_order": "antiferromagnetic"}, "notes_on_the_results": {"notes": ["The highest energy at which Cs 5p holds most of the states is −6.53 eV, and the next band begins 0.30 eV above that."]}, "run_times": {"this_property": ["Our DFT code, r²SCAN+U single point with density of states (24 atoms, 48 k-points, 336-point k-mesh for the density of states, spin-polarised): 2.8 min on 16 vCPUs (Intel Xeon)."]}}